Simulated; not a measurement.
{"formula": "BiCdS2Br", "space_group": "C2/m", "property": "point defect", "of": {"defect": "Br vacancy"}, "method": {"name": "HSE06 supercell at one k-point, with the atoms held where r²SCAN left them after a search in PBEsol, and corrected for its size", "program": "VASP 6.6.1, with our DFT code for the band gap and the permittivities, and pydefect 0.10.1 for the correction", "known_error": "Seven anion vacancies' levels were 0.5 eV from measured ones on average."}, "notes": ["Charges from +1 to −1 were calculated, in a supercell of 50 atoms whose images lie 9.7 Å apart. There, at one mean-value k-point, away from Γ, VASP relaxed seven defect structures with PBEsol, and then, with r²SCAN, the best at each charge that the defect held. A relaxation stops, often at its first step in the second functional, once it is predicted to gain under 4 meV more in the first or 8 meV in the second, and that gain is counted. One that runs out of steps may have up to 50 meV left. The size correction (after Kumagai and Oba) uses a static permittivity of 15 to 53 by axis.", "In such a compound of Bi, HSE06's gap may be too wide as well as too narrow, and the levels' depths err with it.", "The remaining notes are on the crystal's structure and ground state.", "Without spin–orbit coupling, the gap in r²SCAN of a compound of Pb, Bi or Po can be far wider than the real one, as it is in PbTe and Bi₂Te₃.", "With spin–orbit coupling a gap in r²SCAN is usually too narrow, so it needn't be nearer the real one than the gap without."], "caution": "Some of these results are doubtful; see the notes after them.", "structure": {"cell": {"a": 13.073, "b": 4.03, "c": 9.656, "beta": 91.58}, "sites": [["Bi", "4i", 0.283, 0, 0.1941], ["Cd", "2a", 0, 0, 0], ["Cd", "2c", 0, 0, 0.5], ["S", "4i", 0.0812, 0, 0.7564], ["S", "4i", 0.3563, 0, 0.9464], ["Br", "4i", 0.3625, 0, 0.57]], "relaxed_in": "r²SCAN", "starting_structure": "a measured one from the Crystallography Open Database"}, "values": {"host_band_gap_eV": 2.58, "stable_charges": [1, -1], "further_charges_may_be_stable": true, "transition_levels": [{"charges": "+1/-1", "above_valence_band_eV": 2.25, "below_conduction_band_eV": 0.33}]}, "ground_state": {"method": "r²SCAN", "program": "our DFT code", "energy_above_hull_meV_per_atom": 0, "magnetic_order": "none"}, "notes_on_the_results": {"notes": ["VASP then ran HSE06 on two of the defect's structures and on the perfect cell, with the atoms held. Those are the states that were stable in r²SCAN or might become so, and the hybrid hasn't tested any other charge. The valence-band top is the perfect cell's highest level, moved by r²SCAN's step from its k-point to the true top, and the gap of 2.6 eV is HSE06's by our DFT code. These values leave out spin–orbit coupling, which narrows the ground state's gap by 0.43 eV.", "As the Fermi level rises through the gap, the defect's charge goes from +1 to −1. (+1/−1) lies 2.25 eV above the valence-band top and 0.33 eV below the conduction-band bottom. It takes more than one electron at once (negative U), and there the charge 0 lies 0.32 eV higher by a hydrogen-like estimate.", "Counting from the valence-band top, the study from r²SCAN's energies, in the same gap, has (+1/−1) at 2.18 eV.", "At a charge of +1, its 2 nearest Cd (at first 2.80 Å away) move about 0.35 Å outwards. At a charge of −1, its 2 nearest Cd (at first 2.80 Å away) move about 0.9 Å inwards.", "The study in r²SCAN has these doubts, which the hybrid hasn't tested. With the Fermi level at the valence-band top, S on Br's site and a distant vacancy of S together cost 1.7 eV less, so there this vacancy may turn into such a pair."]}, "run_times": {"this_property": ["Our DFT code, r²SCAN single point, 2 runs (10 atoms): 8 s (40 k-points) and 15 s (162 k-points) on 4 vCPUs (AMD EPYC).", "Our DFT code, HSE06 single point with band energies (10 atoms, 48 k-points, bands at 1 k-point): 42 s on 16 vCPUs (AMD EPYC).", "Our DFT code, r²SCAN single point with band energies (10 atoms, 96 k-points, bands at 4 k-points): 19 s on 4 vCPUs (Intel Xeon).", "Our DFT code, r²SCAN DFPT Γ-point phonons, permittivity and Born charges with their ground state (10 atoms, 60 k-points, further k-points of its own for the field's response): 53 s on 16 vCPUs (AMD EPYC).", "pydefect, finite-size charge corrections, 8 runs: 2 to 3 s each on 4 vCPUs, summing to 18 s.", "Its runs, timed or not, include those on the perfect crystal, and the semilocal search for the defect's structures."]}}